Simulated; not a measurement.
{"formula": "Gd", "space_group": "P6_3/mmc", "property": "the elastic constants, and the bulk, shear and Young's moduli, in a hybrid", "method": {"name": "small strains in a hybrid, starting from the crystal as relaxed in r²SCAN0", "program": "dft", "run_in": "r²SCAN0", "in_general": "The crystal is strained slightly along each independent direction, in the hybrid that relaxed it and its own magnetic order. Each cell's atoms are relaxed on a coarse k-mesh, and r²SCAN's change of stress on a fine one corrects for that, except in a magnetic or correlated insulator, or where a strain nearly closes r²SCAN's gap. The moduli are Hill's means at 0 K. The DFT code relaxes the crystal and each strained cell's atoms, and gives the stresses. Our own scripts combine them and fit the constants."}, "caution": "Some of these results are doubtful; see the notes after them.", "structure": {"cell": {"a": 3.671, "c": 6.056}, "sites": [["Gd", "2c", "1/3", "2/3", 0.25]], "relaxed_in": "r²SCAN0", "starting_structure": "a measured one from the Crystallography Open Database"}, "values": {"bulk_modulus_in_GPa": 39, "shear_modulus_in_GPa": 29, "Young's_modulus_in_GPa": 70}, "notes_on_the_results": {"notes": ["The DFT code strained the relaxed crystal in r²SCAN0. Its largest moment is 7.68 μB. Its stresses are corrected for a coarse k-mesh by runs of r²SCAN. r²SCAN has next to no gap there, so that correction is rough. With unscreened exchange a metal's shear constants may be further off.", "Elastic constants in GPa (atoms relaxed under strains of about 2%, x along a and y in the plane of a and b, averaged over magnetic domains): C₁₁ = 91.5, C₁₂ = 23.8, C₁₃ = 12.6, C₃₃ = 74.8, C₄₄ = 22.4.", "A polycrystal, by Hill's mean: bulk modulus 39.1 GPa, shear modulus 29.0 GPa, Young's modulus 69.7 GPa, Poisson's ratio 0.20.", "With 225 k-points on the coarse mesh in place of 144, the bulk and shear moduli are 39.5 and 27.8 GPa, and single strains' stiffnesses move by up to 9%.", "Held at the hybrid's lattice and not its own, and with its atoms relaxed, r²SCAN gives a bulk modulus of 33.9 GPa and a shear modulus of 23.0 GPa."], "on_the_method": {"caveats": ["The DFT code strained the relaxed crystal in r²SCAN0. Its largest moment is 7.68 μB. Its stresses are corrected for a coarse k-mesh by runs of r²SCAN.", "r²SCAN has next to no gap there, so that correction is rough. With unscreened exchange a metal's shear constants may be further off.", "With 225 k-points on the coarse mesh in place of 144, the bulk and shear moduli are 39.5 and 27.8 GPa, and single strains' stiffnesses move by up to 9%."]}}, "run_times": {"this_calculation": ["r²SCAN relaxation in a fixed cell for the elastic constants, 5 runs (4 atoms, 2,400 k-points, spin-polarised): from 2.3 min to 5.7 min (both of those: 3 steps) on 16 vCPUs, summing to 19 min.", "r²SCAN0 relaxation in a fixed cell for the elastic constants, 5 runs (4 atoms, 144 k-points, spin-polarised): from 7.7 min (4 steps) to 11 min (6 steps) on 16 vCPUs, summing to 45 min.", "r²SCAN single point for the elastic constants, 9 runs (4 atoms, spin-polarised): from 33 s (144 k-points) to 87 s (225 k-points) on 4 vCPUs (Intel Xeon), summing to 9.3 min.", "r²SCAN single point for the elastic constants, 5 runs (4 atoms, 2,400 k-points, spin-polarised): 35 s to 2.8 min each on 16 vCPUs, summing to 7.0 min.", "r²SCAN0 single point for the elastic constants, 4 runs (4 atoms, 225 k-points, spin-polarised): 3.2 to 4.8 min each on 16 vCPUs (AMD EPYC), summing to 15 min.", "Together these used 24 vCPU-hours."]}}